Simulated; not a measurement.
{"formula": "Ga2AsP", "space_group": "I-42d", "property": "refractive index and optical absorption", "method": {"name": "r²SCAN by independent particles, moved to HSE06's gap, without excitons, local fields, phonons or spin–orbit coupling", "program": "dft", "known_error": "In our tests on 54 crystals with direct gaps over 1.2 eV, it missed the refractive index measured below the gap by 3% on average, while Abbe numbers were about a quarter too high, and absorption near the edge was often only half the measured."}, "notes": ["The onsets share the error of HSE06's gap. In our tests on 150 semiconductors to which it gave 1 to 4 eV, HSE06 missed the measured gap by 0.3 eV on average, and was up to about 1 eV too narrow in ionic ones.", "The remaining notes are on the crystal's structure and ground state.", "The gap in r²SCAN is typically 20 to 30% too narrow, by our tests."], "caution": "Some of these results are doubtful; see the notes after them.", "structure": {"cell": {"a": 5.558, "c": 11.105}, "sites": [["Ga", "8d", 0.2621, 0.25, 0.125], ["As", "4a", 0, 0, 0], ["P", "4b", 0, 0, 0.5]], "relaxed_in": "r²SCAN", "starting_structure": "a calculated one from the Alexandria database"}, "values": {"refractive_index_at_long_wavelengths": 3.11, "electronic_permittivity": 9.66, "refractive_index_at_589_nm": 3.56, "refractive_index_at_589_nm_by_polarisation": {"across c": 3.56, "along c": 3.55}, "birefringence_at_long_wavelengths": 0.003, "birefringence_at_589_nm": 0.006, "abbe_number": null, "onset_of_direct_absorption_at_1_per_μm_eV": 2.11, "onset_above_band_gap_eV": 0.05, "onset_of_direct_absorption_at_10_per_μm_eV": 3.07, "direct_absorption_at_589_nm_per_μm": 0.95, "efficiency_of_an_ideal_solar_cell_0.5_μm_thick_by_direct_absorption_percent": 19.3}, "ground_state": {"method": "r²SCAN", "program": "dft", "energy_above_hull_meV_per_atom": 3, "magnetic_order": "none"}, "notes_on_the_results": {"notes": ["Every transition is moved up by 0.41 eV, which makes the least direct gap 2.06 eV, as in HSE06. That is also its band gap.", "The transition across r²SCAN's least direct gap, at Γ, is allowed: its Kane energy 2|p|²/m is 18 eV, as a mean over polarisations (18 across c and 17 along c). That is summed over the 3 transitions within about 0.03 eV of the lowest.", "The polarisations' onsets lie close together: their spread, from where one reaches 1 per μm to where all do, is 0.02 eV.", "Up to 9 eV, the mean ε₂, smoothed, has peaks of 13 at 3.4 eV and 29 at 5.1 eV.", "Light of 589 nm lies above the direct gap, so the index there is the real part of a complex one, which we haven't tested and which can change fast with the wavelength. The mean index rises by 0.3406 from 656 to 486 nm, for an Abbe number of 7.5, which doesn't count, since the crystal absorbs at or near those wavelengths.", "Sunlight (AM1.5G) offers 13.4 mA/cm² above the band gap of 2.06 eV, of which a film 500 nm thick on a mirror, with no reflection at its front, absorbs 12.0. With only the radiative loss of a perfect absorber with that gap, a film's efficiency would be 19.3%.", "Spin–orbit coupling, which is left out, narrows the band gap by 0.07 eV, and may move the onsets by as much.", "The remaining notes are on the crystal's structure and ground state.", "An estimate puts this formula's other structure higher. It rests on a stored DFT result in the DFT code's r²SCAN+rVV10, shifted by a fit to the scale of the DFT code's r²SCAN. Only the shift depends on a structure that a learned potential relaxed."]}, "run_times": {"this_property": ["HSE06 single point with band energies (8 atoms, 75 k-points, bands at 3 k-points): 50 s on 16 vCPUs (AMD EPYC).", "r²SCAN single point with independent-particle optics, 2 runs (8 atoms, 5×5×5 k-mesh): 22 s (1 k-point for the optics, 14 empty bands) and 69 s (33 empty bands) on 4 vCPUs.", "Together these used 19 vCPU-minutes."]}}